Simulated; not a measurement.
{"material": "Nb₆C₅ on CdSe(10-10)", "family": "metallic compounds on III–V and II–VI semiconductors", "design": {"semiconductor": "CdSe", "face": "(10-10)", "contact": "Nb6C5"}, "name": "Nb₆C₅ on CdSe(10-10)", "semiconductor": "CdSe", "semiconductor_face": "(10-10)", "contact": "Nb6C5", "contact_structure": "relaxed from COD 1536531", "contact_space_group": "C2/m", "spin": "none, so any magnetic order is left out", "terminating_element": null, "segregated_element": null, "method": "Periodic cells of alternating semiconductor and contact, each with two interfaces and its own orientation of the contact, which takes the strain. The learned potential PET-MAD chose each cell's endings and arrangement. Our DFT code then relaxed all but the semiconductor's middle in r²SCAN (PAW, 480 eV). A barrier joins r²SCAN's Fermi level to the bulk's HSE06 band edges through the electrostatic potential in that middle, with spin–orbit coupling in the valence edge. It and the interface energy are means of the cell's two interfaces. The interface energy is against the bulk semiconductor and the strained contact, whose strain energy is the learned potential's, at the chemical potentials given, which are in the middle of any range that is left free, and against the pure element for any added atoms. That with no reservoir has each cell at the potentials that favour it least, of those that the two crystals allow. A relaxation has settled once its forces are under 0.12 eV/Å and the next step promises under 0.03 eV, or once they are under 0.35 eV/Å and two steps have gained under 0.03 eV.", "check_against_measurements": {"summary": "This method failed its comparison with measurements on such contacts. Against 47 published barriers of cleanly laid contacts on III–V crystals, nearly all pure metals and two on an antimony-covered face, it was 0.30 eV off (root mean square), and 0.19 eV too low on average. The difference between two contacts on one crystal was 0.22 eV off, which is worse than the 0.17 eV of predicting none, though the difference between two semiconductors under one metal did beat that. These compounds, the ordered alloys and interface energies are unchecked. So these values are this method's, and aren't known to be a real contact's.", "properties": {}}, "notes": ["with one cell, the barrier is that of the arrangement found, and another search could give a different one", "every interface is clean and at 0 K; the search lets the outer 3 to 4 Å of each crystal mix, which for a reactive metal can take up most or all of the contact, as that may be only 11 Å thick", "the search is short and can miss the lowest arrangement, and the barriers have no image lowering or band bending", "the k-mesh is shifted to leave out the zone's centre, so states at a band's very edge aren't sampled; a negative barrier means that the Fermi level lies in the band, and its size is rough", "VASP supplied the band edges' small steps from the k-mesh to the true extrema, and the spin–orbit shift", "the comparison with measurements above has no II–VI crystal; in a separate one, electron barriers on ZnS, ZnTe and CdTe were nearly 0.4 eV too low"], "caution": "Some of these results are doubtful; see the notes after them.", "electron_barrier_eV": -0.15, "hole_barrier_eV": 1.56, "hse06_band_gap_eV": 1.41, "interface_energy_J_per_m2": 1.04, "interface_energy_with_no_reservoir_J_per_m2": 1.87, "values_are": "means over the cells", "cells_without_a_result": 0, "barrier_standard_error_eV": 0.39, "barrier_standard_error_is": "from the difference between a cell's two interfaces", "chemical_potentials_against_the_elements_eV": {"Cd": -0.76, "Se": -0.76, "Nb": -0.69, "C": -0.83}, "cells": [{"contact_face": "(110)", "contact_strains_percent": [3.7, 0.3], "area_angstrom2": 61.6, "formula": "C26Cd24Nb35Se29", "electron_barrier_eV": -0.15, "hole_barrier_eV": 1.56, "interface_energy_J_per_m2": 1.04, "rough_electron_barriers_at_the_semiconductors_upper_and_lower_faces_from_the_field_in_its_middle_eV": [-0.54, 0.24], "depth_of_the_deepest_atom_whose_bonding_differs_from_the_bulks_angstrom": 4.3, "k_mesh": [4, 4, 1], "largest_force_eV_per_angstrom": 0.094, "relaxation_settled": true, "thickest_mixed_layer_angstrom": 0.0, "contact_atoms": 61, "contact_atoms_over_3.6_angstrom_from_the_semiconductors": 38, "structure_from_the_learned_potential": {"lattice_angstrom": [[0.0, 7.089, 0.0], [-8.692, 0.0, 0.0], [-3.847, -0.785, 37.328]], "species": ["Nb", "Nb", "C", "C", "Nb", "Nb", "C", "C", "Nb", "Nb", "C", "C", "Nb", "Nb", "C", "Nb", "Nb", "Nb", "Se", "Cd", "Cd", "Se", "Se", "Se", "Se", "Se", "Cd", "Cd", "Cd", "Se", "Cd", "Se", "Cd", "Se", "Cd", "Se", "Cd", "Se", "Cd", "Se", "Cd", "Se", "Cd", "Se", "Cd", "Se", "Cd", "Se", "Cd", "Se", "Cd", "Se", "Cd", "Se", "Cd", "Se", "Cd", "Se", "Cd", "Se", "Cd", "Se", "Cd", "Se", "Cd", "Se", "Cd", "Se", "Se", "Se", "Se", "Nb", "Nb", "C", "Nb", "Nb", "C", "C", "Nb", "Nb", "C", "C", "Nb", "Nb", "C", "C", "Nb", "Nb", "C", "C", "Nb", "Nb", "Nb", "Nb", "C", "C", "Nb", "Nb", "C", "C", "Nb", "Nb", "C", "C", "Nb", "Nb", "C", "C", "Nb", "Nb", "C", "C", "Nb", "Nb"], "cartesian_positions_angstrom": [[-6.769, 3.438, -15.458], [-2.379, 6.969, -15.412], [-7.302, 5.453, -15.042], [-2.919, 1.944, -15.03], [-7.99, 0.449, -14.736], [-3.731, 3.971, -14.698], [-4.139, 6.159, -14.294], [-8.51, 2.65, -14.291], [-4.789, 1.206, -13.978], [-0.351, 4.796, -13.836], [-5.396, 3.301, -13.603], [-1.022, 6.878, -13.595], [-1.594, 1.864, -13.315], [-5.949, 5.53, -13.242], [-6.574, 0.494, -12.939], [-7.109, 2.535, -12.643], [-2.89, 6.404, -12.591], [-8.386, 0.034, -11.876], [-7.878, 4.695, -11.43], [-2.235, 3.843, -11.201], [-4.836, 1.006, -11.012], [-4.57, 5.384, -10.883], [-1.886, 0.956, -10.693], [-7.189, 1.549, -10.047], [-2.105, 4.285, -8.408], [-6.518, 4.414, -8.184], [-6.552, 6.936, -7.796], [-2.168, 6.832, -7.891], [-8.643, 3.616, -6.927], [-8.767, 0.916, -6.84], [-4.334, 3.664, -6.964], [-4.306, 0.933, -6.929], [-4.346, 7.088, -4.391], [-4.346, 4.424, -4.391], [-8.692, 7.088, -4.391], [-8.692, 4.424, -4.391], [-6.519, 3.544, -3.136], [-6.519, 0.879, -3.136], [-2.173, 3.544, -3.136], [-2.173, 0.879, -3.136], [-2.173, 7.088, -0.627], [-2.173, 4.424, -0.627], [-6.519, 7.088, -0.627], [-6.519, 4.424, -0.627], [-4.346, 3.544, 0.627], [-4.346, 0.879, 0.627], [-8.692, 3.544, 0.627], [-8.692, 0.879, 0.627], [-8.692, 7.088, 3.136], [-8.692, 4.424, 3.136], [-4.346, 7.088, 3.136], [-4.346, 4.424, 3.136], [-2.173, 3.544, 4.391], [-2.173, 0.879, 4.391], [-6.519, 3.544, 4.391], [-6.519, 0.879, 4.391], [-6.518, 7.042, 6.876], [-6.611, 4.361, 7.004], [-2.003, 7.154, 6.876], [-2.178, 4.445, 6.872], [-4.343, 3.241, 7.657], [-4.274, 0.693, 8.086], [-0.131, 3.51, 8.323], [-8.592, 0.878, 8.294], [-3.357, 6.366, 10.276], [-1.219, 4.838, 10.457], [-8.688, 0.131, 10.93], [-2.532, 1.621, 11.251], [-5.798, 6.437, 11.306], [-7.933, 2.549, 12.032], [-4.861, 3.415, 12.71], [-0.193, 4.784, 13.013], [-4.403, 0.95, 13.011], [-0.633, 6.797, 13.315], [-1.272, 1.795, 13.691], [-5.68, 5.575, 13.859], [-1.829, 4.012, 13.968], [-6.225, 0.485, 14.12], [-6.794, 2.484, 14.453], [-2.392, 6.083, 14.532], [-7.452, 4.724, 14.726], [-3.082, 1.159, 14.726], [-3.646, 3.337, 15.01], [-8.089, 6.868, 15.044], [-8.663, 1.875, 15.481], [-4.332, 5.412, 15.512], [-0.453, 4.036, 15.886], [-4.777, 0.536, 15.901], [-5.539, 2.589, 16.262], [-1.233, 6.122, 16.286], [-1.759, 1.096, 16.607], [-6.115, 4.585, 16.624], [-3.157, 5.478, 17.389], [-7.483, 1.943, 17.388], [-3.657, 0.448, 17.784], [-8.014, 3.985, 17.782], [-4.44, 2.542, 18.206], [-0.109, 6.084, 18.216], [-0.574, 1.147, 18.524], [-4.937, 4.692, 18.516], [-1.138, 3.231, 19.003], [-5.497, 6.784, 18.984], [-1.824, 5.402, 19.268], [-6.169, 1.864, 19.268], [-2.491, 0.496, 19.544], [-6.833, 4.042, 19.544], [-3.07, 2.582, 19.994], [-7.416, 6.116, 20.01], [-7.89, 1.164, 20.32], [-3.561, 4.731, 20.306], [-4.328, 6.835, 20.739], [-8.648, 3.268, 20.793], [-0.522, 5.346, 21.171], [-4.86, 1.809, 21.146]]}, "structure_relaxed_in_r2scan": {"lattice_angstrom": [[0.0, 7.089, 0.0], [-8.692, 0.0, 0.0], [-3.846, -0.794, 37.363]], "species": ["Nb", "Nb", "C", "C", "Nb", "Nb", "C", "C", "Nb", "Nb", "C", "C", "Nb", "Nb", "C", "Nb", "Nb", "Nb", "Se", "Cd", "Cd", "Se", "Se", "Se", "Se", "Se", "Cd", "Cd", "Cd", "Se", "Cd", "Se", "Cd", "Se", "Cd", "Se", "Cd", "Se", "Cd", "Se", "Cd", "Se", "Cd", "Se", "Cd", "Se", "Cd", "Se", "Cd", "Se", "Cd", "Se", "Cd", "Se", "Cd", "Se", "Cd", "Se", "Cd", "Se", "Cd", "Se", "Cd", "Se", "Cd", "Se", "Cd", "Se", "Se", "Se", "Se", "Nb", "Nb", "C", "Nb", "Nb", "C", "C", "Nb", "Nb", "C", "C", "Nb", "Nb", "C", "C", "Nb", "Nb", "C", "C", "Nb", "Nb", "Nb", "Nb", "C", "C", "Nb", "Nb", "C", "C", "Nb", "Nb", "C", "C", "Nb", "Nb", "C", "C", "Nb", "Nb", "C", "C", "Nb", "Nb"], "cartesian_positions_angstrom": [[-6.79, 3.46, -15.483], [-2.367, 6.973, -15.449], [-7.32, 5.448, -15.07], [-2.911, 1.936, -15.057], [-8.02, 0.45, -14.745], [-3.77, 3.954, -14.729], [-4.131, 6.134, -14.312], [-8.538, 2.648, -14.314], [-4.83, 1.186, -13.998], [-0.324, 4.784, -13.827], [-5.448, 3.299, -13.645], [-1.021, 6.885, -13.628], [-1.628, 1.855, -13.32], [-5.973, 5.515, -13.241], [-6.641, 0.483, -12.977], [-7.143, 2.538, -12.659], [-2.899, 6.368, -12.615], [-8.399, -0.014, -11.855], [-7.833, 4.686, -11.412], [-2.21, 3.842, -11.195], [-4.782, 1.114, -11.096], [-4.543, 5.364, -10.908], [-1.905, 0.971, -10.688], [-7.167, 1.496, -10.059], [-2.087, 4.324, -8.369], [-6.497, 4.432, -8.171], [-6.549, 6.97, -7.841], [-2.165, 6.899, -7.963], [-8.627, 3.613, -6.94], [-8.765, 0.927, -6.825], [-4.311, 3.664, -6.978], [-4.303, 0.942, -6.91], [-4.346, 7.088, -4.391], [-4.346, 4.424, -4.391], [-8.692, 7.088, -4.391], [-8.692, 4.424, -4.391], [-6.519, 3.544, -3.136], [-6.519, 0.879, -3.136], [-2.173, 3.544, -3.136], [-2.173, 0.879, -3.136], [-2.173, 7.088, -0.627], [-2.173, 4.424, -0.627], [-6.519, 7.088, -0.627], [-6.519, 4.424, -0.627], [-4.346, 3.544, 0.627], [-4.346, 0.879, 0.627], [-8.692, 3.544, 0.627], [-8.692, 0.879, 0.627], [-8.692, 7.088, 3.136], [-8.692, 4.424, 3.136], [-4.346, 7.088, 3.136], [-4.346, 4.424, 3.136], [-2.173, 3.544, 4.391], [-2.173, 0.879, 4.391], [-6.519, 3.544, 4.391], [-6.519, 0.879, 4.391], [-6.52, 7.071, 6.901], [-6.657, 4.392, 6.982], [-2.037, 7.173, 6.898], [-2.206, 4.467, 6.856], [-4.388, 3.299, 7.653], [-4.294, 0.753, 8.096], [-0.168, 3.538, 8.347], [-8.612, 0.908, 8.272], [-3.361, 6.346, 10.281], [-1.198, 4.866, 10.45], [-8.666, 0.158, 10.936], [-2.52, 1.61, 11.244], [-5.778, 6.443, 11.326], [-7.909, 2.552, 12.03], [-4.845, 3.416, 12.742], [-0.169, 4.778, 13.03], [-4.365, 0.966, 12.99], [-0.643, 6.795, 13.319], [-1.272, 1.764, 13.697], [-5.647, 5.57, 13.892], [-1.788, 4.02, 14.011], [-6.189, 0.487, 14.153], [-6.797, 2.491, 14.453], [-2.408, 6.086, 14.509], [-7.438, 4.728, 14.737], [-3.064, 1.153, 14.749], [-3.598, 3.336, 15.039], [-8.071, 6.867, 15.047], [-8.651, 1.856, 15.5], [-4.33, 5.415, 15.536], [-0.436, 4.029, 15.89], [-4.736, 0.545, 15.895], [-5.522, 2.59, 16.269], [-1.231, 6.122, 16.28], [-1.743, 1.085, 16.604], [-6.106, 4.575, 16.636], [-3.153, 5.472, 17.382], [-7.494, 1.948, 17.4], [-3.682, 0.439, 17.798], [-8.029, 3.979, 17.794], [-4.452, 2.529, 18.23], [-0.116, 6.07, 18.236], [-0.586, 1.14, 18.538], [-4.945, 4.685, 18.518], [-1.135, 3.219, 19.02], [-5.503, 6.766, 19.016], [-1.826, 5.404, 19.279], [-6.166, 1.85, 19.278], [-2.487, 0.505, 19.534], [-6.839, 4.038, 19.552], [-3.071, 2.58, 20.0], [-7.416, 6.116, 20.01], [-7.869, 1.161, 20.326], [-3.555, 4.734, 20.295], [-4.312, 6.832, 20.751], [-8.649, 3.268, 20.792], [-0.507, 5.33, 21.192], [-4.851, 1.807, 21.172]]}}], "notes_on_the_results": {"notes": ["in cell 1 the two interfaces together are rich in the semiconductor's anions, as the search could choose among a face's endings and add atoms; a real contact with fewer to draw on could have another barrier", "at electron barriers under 0.16 eV the Fermi level is inside r²SCAN's own conduction band, whose electrons may hold the barrier up", "the search could add or remove atoms at the chemical potentials given, as if from a reservoir, and the interface energy includes what that gained; had the two crystals been their only source, with pure elements left over, the same cells would give 1.87 J/m², or less if those elements reacted in turn", "the calculated gap is 0.2 to 0.4 eV narrower than the measured one"]}, "run_times": ["structure search with the learned potential PET-MAD (114 atoms): 628 s on 16 vCPUs (AMD EPYC).", "r²SCAN relaxation in our DFT code (114 atoms): 257 s on 16 vCPUs (Intel Xeon).", "r²SCAN single point in our DFT code (114 atoms): 811 s on 16 vCPUs (Intel Xeon)."]}